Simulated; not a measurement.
{"formula": "Rb2AsBr5", "space_group": "I4mm", "property": "spin–orbit splittings at the band edges", "method": {"name": "r²SCAN with spin–orbit coupling", "program": "dft", "known_error": "In our tests on 11 semiconductors with no atom heavier than tellurium, r²SCAN's split-off energies were typically 5% under the measured ones (in Carrier and Wei, arXiv:cond-mat/0403409), while its gaps are usually too narrow, and its spin splittings have had only one test against measurement (Sakano et al., arXiv:1205.3005)."}, "notes": ["The bands, and so the gap, were made self-consistent with spin–orbit coupling, with no atom moved.", "Coordinates of k are in the reciprocal axes of the conventional cell.", "The remaining notes are on the crystal's structure and ground state.", "The gap of a halide in r²SCAN+rVV10 is typically 25 to 35% too narrow, by our tests."], "values": {"r²SCAN_gap_without_the_coupling_eV": 2.79, "r²SCAN_gap_with_the_coupling_eV": 2.74, "valence_top_at": "near k = (0.54, 0.44, 0)", "conduction_bottom_at": "zone-boundary point k = (0.5, 0, 0.5)", "valence_spin_splitting_meV": 26, "valence_spin_splitting_coefficient_α_eV_Å": 0.23, "conduction_spin_splitting_meV": 0, "conduction_spin_splitting_coefficient_α_eV_Å": 0.11}, "structure": {"cell": {"a": 7.789, "c": 9.278}, "sites": [["Rb", "4b", 0, 0.5, 0], ["As", "2a", 0, 0, 0.2403], ["Br", "2a", 0, 0, 0.9874], ["Br", "8c", 0.241, 0.241, 0.2501]], "relaxed_in": "r²SCAN+rVV10", "starting_structure": "a calculated one from the Open Quantum Materials Database"}, "ground_state": {"method": "r²SCAN+rVV10", "program": "dft", "energy_above_hull_meV_per_atom": 31, "magnetic_order": "none"}, "notes_on_the_results": {"notes": ["Without the coupling, neither edge is a threefold level that lies clear of the other bands, so no split-off energy is given.", "Spins at the valence edge: the band's two branches lie 26 meV apart. The edge lies 0.061 Å⁻¹ from the zone-boundary point k = (0.5, 0.5, 0), where time reversal makes them meet, and 7.8 meV higher than the band there. Near that point they part by 2αk, with a linear coefficient α of 0.23 eV Å along [1 −1 0], 0.13 along [1 1 0], and next to nothing at right angles to both. The spins turn the opposite way to k as k goes round the point, in Dresselhaus's pattern. Their component along any one axis makes up at most 76% of their squared length, with each direction of k weighted by its splitting squared. The points that are equivalent to it, or nearly, have other axes, and over them all the share is 50%. Rashba's pattern makes up 7% of the spins' squared length, with the same weights.", "Spins at the conduction edge: the band's two branches lie within 1 meV of each other. Near the zone-boundary point k = (0.5, 0, 0.5) they part by 2αk, with a linear coefficient α of 0.11 eV Å roughly along [1 0 3] and next to nothing across it. The spins keep mostly to one axis, along [0 1 0]. Their component along it makes up 99% of their squared length, with each direction of k weighted by its splitting squared. The points that are equivalent to it, or nearly, have other axes, and over them all the share is 49%. Rashba's pattern makes up 62% of the spins' squared length, with the same weights."]}, "run_times": {"this_property": ["r²SCAN single point, 2 runs (8 atoms): 5 s (32 k-points) and 6 s (5×5×5 k-mesh) on 4 vCPUs (AMD EPYC).", "r²SCAN single point with band energies, 2 runs (8 atoms, 32 k-points): 7 s (bands at 28 k-points) and 8 s (bands at 39 k-points) on 4 vCPUs (AMD EPYC).", "r²SCAN+SOC single point with band energies (8 atoms, 32 k-points, with a search for the band edges over many further k-points): 22 s on 16 vCPUs (AMD EPYC).", "Together these used 7.6 vCPU-minutes."]}}